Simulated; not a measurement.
{"formula": "RaBiBS4", "space_group": "C2/m", "property": "Bader charges", "method": {"name": "r²SCAN+rVV10, with Bader's analysis of the density", "program": "our DFT code", "known_error": "In our tests on over 100 crystals, our DFT code's and VASP's mean charges of an element differed by 0.01 e in the median, and by about 0.3 e at most, in perchlorates, where our DFT code's match a calculation with all the electrons."}, "notes": ["Sites are numbered by element in the order of the structure's list, and are given only where an element's atoms differ by 0.05 e or more.", "A Bader charge is not an oxidation state: in a salt it's usually smaller, and in an alloy it also counts how the atoms share the space.", "Our own script averages the atoms' charges, and gives any maximum of the density on a bond between two like atoms of a non-metal or metalloid to those atoms.", "The values leave out spin–orbit coupling.", "The remaining notes are on the crystal's structure and ground state.", "Nearly all the compounds of Ra from which the hull is built are copies of like elements' compounds, so a missing competing phase is likelier than usual.", "Without spin–orbit coupling, the gap in r²SCAN+rVV10 of a compound of Pb, Bi or Po can be far wider than the real one, as it is in PbTe and Bi₂Te₃.", "With spin–orbit coupling a gap in r²SCAN+rVV10 is usually too narrow, so it needn't be nearer the real one than the gap without."], "structure": {"cell": {"a": 15.246, "b": 6.275, "c": 7.679, "beta": 101}, "sites": [["Ra", "4i", 0.1821, 0, 0.194], ["Bi", "4i", 0.4561, 0, 0.2431], ["B", "4i", 0.1016, 0, 0.6529], ["S", "4i", 0.0334, 0, 0.8185], ["S", "4i", 0.346, 0, 0.9548], ["S", "8j", 0.1362, 0.2489, 0.5685]], "relaxed_in": "r²SCAN+rVV10", "starting_structure": "a guess, made by putting other elements into another crystal's structure, with its cell estimated from like compounds, by learned potentials and a fit to DFT's volumes"}, "values": {"mean_charges_e": {"Ra": 1.57, "Bi": 1.29, "B": 1.8, "S": -1.17}, "charges_of_unlike_sites_e": {"S1": -1.25, "S2": -1.08, "S3": -1.16}, "mean_basin_volumes_Å3": {"Ra": 30.2, "Bi": 24.7, "B": 4.0, "S": 30.3}}, "ground_state": {"method": "r²SCAN+rVV10", "program": "our DFT code", "energy_above_hull_meV_per_atom": 0, "magnetic_order": "none"}, "run_times": {"this_property": ["Our DFT code, r²SCAN+rVV10 single point with Bader charges (14 atoms, 96 k-points): 24 s on 16 vCPUs (Intel Xeon)."]}}